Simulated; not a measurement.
{"formula": "Mg2InSbO6", "space_group": "R3", "property": "Seebeck coefficient against doping and temperature", "of": {"carriers": "holes"}, "method": {"name": "Boltzmann equation at a constant relaxation time, on HSE06's bands with spin–orbit coupling, as our own script fitted them to its levels and r²SCAN's", "program": "The DFT code and BoltzTraP2 26.3.1", "known_error": "In our only tests with gaps over 1 eV in r²SCAN, on three oxides and TiCoSb, whose gaps reach 2.2 eV, it fell short of all 14 measured coefficients, typically by a third."}, "notes": ["BoltzTraP2 interpolated the bands from 180 k-points that symmetry leaves distinct, and misses further points near the edges by about 2 meV.", "Each mass is that of one parabolic band with as many holes and the same conductivity or Seebeck coefficient.", "The values without an axis are for grains of all orientations side by side.", "While one sign of carrier conducts, the coefficient depends on how the relaxation time changes with energy, and not on its length. The second set of values has scattering in proportion to the density of states, which in doped crystals missed measurements by more, nearly always falling short, and sometimes had the wrong sign.", "Doping only moves the Fermi level in the static crystal's bands, which is crude at 10²¹ per cm³. Phonon drag and polarons are left out, and whether the crystal can be so doped or so heated isn't calculated.", "The remaining notes are on the crystal's structure and ground state.", "The gap in r²SCAN is typically 20 to 30% too narrow, by our tests."], "caution": "Some of these results are doubtful; see the notes after them.", "structure": {"cell": {"a": 5.248, "c": 14.098}, "sites": [["Mg", "3a", 0, 0, 0], ["Mg", "3a", 0, 0, 0.4945], ["In", "3a", 0, 0, 0.2109], ["Sb", "3a", 0, 0, 0.7011], ["O", "9b", 0.0105, 0.7154, 0.6064], ["O", "9b", 0.0281, 0.345, 0.7673]], "relaxed_in": "r²SCAN", "starting_structure": "a calculated one, made by putting other elements into a structure from the Materials Project or the Crystallography Open Database and relaxing it with the learned potential PET-OMat"}, "values": {"net_doping_per_cm3": [1e+18, 1e+19, 1e+20, 1e+21], "seebeck_coefficient_microvolt_per_K": {"300 K": [800, 601, 403, 207], "600 K": [850, 652, 453, 254], "900 K": [882, 683, 485, 286]}, "seebeck_coefficient_with_scattering_by_density_of_states_microvolt_per_K": {"300 K": [757, 559, 362, 172], "600 K": [828, 630, 432, 234], "900 K": [867, 669, 471, 273]}, "seebeck_coefficient_by_axis_microvolt_per_K": {"a": {"300 K": [806, 608, 409, 211], "600 K": [852, 654, 455, 256], "900 K": [884, 686, 487, 289]}, "c": {"300 K": [792, 593, 395, 200], "600 K": [848, 649, 451, 252], "900 K": [878, 680, 482, 283]}}, "conductivity_over_relaxation_time_1e18_per_ohm_m_s": {"300 K": [0.0072, 0.072, 0.72, 6.9], "600 K": [0.005, 0.05, 0.5, 4.8], "900 K": [0.0037, 0.037, 0.37, 3.6]}, "conductivity_over_relaxation_time_by_axis_1e18_per_ohm_m_s": {"a": {"300 K": [0.006, 0.06, 0.6, 5.9], "600 K": [0.0043, 0.043, 0.43, 4.1], "900 K": [0.0032, 0.032, 0.32, 3.1]}, "c": {"300 K": [0.0096, 0.096, 0.95, 8.9], "600 K": [0.0064, 0.064, 0.64, 6.1], "900 K": [0.0047, 0.047, 0.47, 4.5]}}, "fermi_level_below_the_valence_band_top_eV": {"300 K": [-0.18, -0.12, -0.06, 0.0], "600 K": [-0.42, -0.3, -0.18, -0.06], "900 K": [-0.67, -0.49, -0.31, -0.13]}, "conductivity_mass_in_electron_masses": {"300 K": [3.9, 3.9, 3.9, 4.1], "600 K": [5.6, 5.6, 5.7, 5.9], "900 K": [7.5, 7.5, 7.6, 7.8]}, "seebeck_mass_in_electron_masses": {"300 K": [11, 11, 11, 10], "600 K": [7.9, 7.9, 7.9, 7.6], "900 K": [6.7, 6.7, 6.7, 6.6]}, "highest_power_factor_over_relaxation_time_1e10_W_per_m_K2_s": {"300 K": 29, "600 K": 31, "900 K": 29}, "doping_at_that_power_factor_per_cm3": {"300 K": 1e+21, "600 K": 1e+21, "900 K": 1e+21}, "seebeck_coefficient_at_that_power_factor_microvolt_per_K": {"300 K": 207, "600 K": 254, "900 K": 286}, "gap_of_these_bands_eV": 4.07}, "ground_state": {"method": "r²SCAN", "program": "dft", "energy_above_hull_meV_per_atom": 0, "magnetic_order": "none"}, "notes_on_the_results": {"notes": ["The bands are r²SCAN's, corrected by a fit to HSE06's own levels at 44 k-points. Near the edges the fit misses a point that is left out of it by about 4 meV, on average.", "The bands have a gap of 4.07 eV, against a gap of 3.08 eV in r²SCAN with spin–orbit coupling.", "Within 0.3 eV of their top, the valence bands have maxima at a point near k = (0, 0, 0.54) (2 valleys, in one spin–orbit branch), at a point near k = (0.14, 0.01, 0.45) (2 valleys, in one spin–orbit branch, 0.01 eV lower), at the zone-boundary point k = (0, 0.5, 1) (3 valleys, 0.04 eV lower), at the zone-boundary point k = (0, 0.5, 1) (3 valleys, 0.21 eV lower) and further off at other points. Here k is in the reciprocal axes of the conventional cell. Valleys with a barrier of under 15 meV between them count as one. Where the coupling parts the spins, a valley that is named for a point may lie beside it.", "The highest power factor is sought among the dopings of 10¹⁷ to 10²¹ per cm³ that give the coefficient the carriers' own sign, and leave the Fermi level within 0.5 eV of the gap. At 300, 600 and 900 K it is still rising at one of those limits."]}, "run_times": {"this_property": ["r²SCAN+SOC single point with band energies, 5 runs (10 atoms, 98 k-points): from 7 s (bands at 10 k-points) to 23 s (bands at 115 k-points) on 16 vCPUs (Intel Xeon), summing to 66 s.", "Gaussian-process model of a hybrid's correction to the bands, 3 runs: 1 to 2 s each on 4 vCPUs (AMD EPYC), summing to 5 s.", "HSE06+SOC single point with band energies, 2 runs (10 atoms, 50 k-points, light settings): 4.4 min (bands at 15 k-points) and 4.5 min (bands at 19 k-points) on 16 vCPUs (Intel Xeon).", "BoltzTraP2, band interpolation and Boltzmann transport (10 atoms, 20 bands, 180 irreducible k-points): 15 s on 4 vCPUs (AMD EPYC).", "BoltzTraP2, band interpolation and search for valleys (10 atoms, 20 bands, 180 irreducible k-points): 6 s on 4 vCPUs (AMD EPYC).", "Together these used 2.7 vCPU-hours."]}}